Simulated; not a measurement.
{"formula": "K2PaUS6", "space_group": "P4/mmm", "property": "orbital make-up of the electronic states", "method": {"name": "r²SCAN+rVV10, with Löwdin's projections of the states", "program": "our DFT code", "known_error": "In our tests on 61 crystals, our DFT code and VASP agreed within 0.05 eV on a centre and 1 point on a share nine times in ten, but another choice of orbitals often changes a share by 10 to 60% of itself, and typically moves a centre by 0.1 eV, or by 0.3 for an early metal's d and 0.7 for a metal's p."}, "notes": ["Our DFT code projects the states on free atoms' orbitals, made orthogonal by Löwdin's method, and our own script averages over energy, so counts and shares are approximate.", "A shell's centre is the mean energy of the middle 80% of its filled states, over all its element's atoms, and its marks are the means around their 10% and 90% points. Its count includes its share of the bonds, so a formally empty shell has one too.", "Energies are from the valence-band top, and states are counted down to −12 eV, or −17 for K 3p, Pa 6d, U 6d and S 3p. A shell may have gaps between its marks, so its centre is a mean and needn't be a level. Weight in a distant band can pull a mark far out, and the centre too.", "In reality the 5f states of Pa and U are much changed by spin–orbit coupling and by correlation, which are left out, so their figures are only a rough guide.", "The shares of the highest filled and the lowest empty state are means over any states that are degenerate with them. Those within 0.3 eV can differ, since a flatter band nearby can outweigh that state.", "The rest of the states lies in shells that aren't named, such as most elements' outer s, or in no orbital, as between the atoms. Most metals' empty p shells aren't projected on, so their neighbours' counts and shares take in part of that weight.", "The d shells of Pa and U are wide enough to take in part of the neighbours' states, so their weight in the filled states can be too high.", "The remaining notes are on the crystal's structure and ground state.", "Few compounds of Pa have been made, so a missing competing phase is likelier than usual.", "A partly filled 5f shell has several states in r²SCAN, and a calculation can end in one that is up to 0.1 eV per atom above the lowest, with another gap and another ranking of the magnetic orders.", "The ground state's moments on uranium are the spins alone, without the orbital moments that spin–orbit coupling brings. The real moments on uranium, and their order, may be quite different, or they may vanish.", "r²SCAN puts the filled 5f levels of uranium too high and the empty ones too low, so the real gap may be much wider than r²SCAN's.", "With spin–orbit coupling a gap in r²SCAN+rVV10 is usually too narrow, so it needn't be nearer the real one than the gap without.", "r²SCAN+rVV10 can choose the wrong magnetic order, or give one to a crystal that really has none."], "caution": "The crystal's structure or ground state is in some doubt; see the notes after the results.", "values": {"filled_shells": {"K 3p": {"electrons_per_atom": 6.0, "centre_eV": -13.32, "lower_mark_eV": -13.4, "upper_mark_eV": -13.3}, "Pa 6d": {"electrons_per_atom": 2.8, "centre_eV": null, "lower_mark_eV": null, "upper_mark_eV": -2.0}, "Pa 5f": {"electrons_per_atom": 1.7, "centre_eV": -1.66, "lower_mark_eV": -3.5, "upper_mark_eV": -0.9}, "U 6d": {"electrons_per_atom": 2.7, "centre_eV": null, "lower_mark_eV": null, "upper_mark_eV": -2.0}, "U 5f": {"electrons_per_atom": 2.9, "centre_eV": -1.08, "lower_mark_eV": -2.4, "upper_mark_eV": -0.2}, "S 3p": {"electrons_per_atom": 4.5, "centre_eV": -2.07, "lower_mark_eV": -3.5, "upper_mark_eV": -0.8}}, "shares_within_0.3_eV_of_the_valence_band_top_percent": {"U 5f": 58, "S 3p": 40, "Pa 5f": 1}, "shares_within_0.3_eV_of_the_conduction_band_bottom_percent": {"U 5f": 66, "Pa 5f": 16, "S 3p": 10, "Pa 6d": 2, "U 6d": 1, "the rest": 5}, "shares_of_the_highest_filled_state_percent": {"S 3p": 100}, "shares_of_the_lowest_empty_state_percent": {"U 5f": 55, "Pa 5f": 35, "S 3p": 4, "the rest": 5}}, "structure": {"cell": {"a": 7.35, "c": 5.196}, "sites": [["K", "2e", 0, 0.5, 0.5], ["Pa", "1a", 0, 0, 0], ["U", "1c", 0.5, 0.5, 0], ["S", "1b", 0, 0, 0.5], ["S", "1d", 0.5, 0.5, 0.5], ["S", "4j", 0.251, 0.251, 0]], "relaxed_in": "r²SCAN+rVV10", "starting_structure": "a calculated one from the Alexandria database"}, "ground_state": {"method": "r²SCAN+rVV10", "program": "our DFT code", "energy_above_hull_meV_per_atom": 22, "magnetic_order": "antiferromagnetic", "kind_of_order_is_decided_in_this_method": false}, "notes_on_the_results": {"notes": ["Part of Pa 6d lies far down, among the s bands, which pull its lower mark down to −12.0 eV, and can pull its centre too, which comes out at −4.57 eV, so neither is given as a value.", "Part of U 6d lies far down, among the s bands, which pull its lower mark down to −12.0 eV, and can pull its centre too, which comes out at −4.54 eV, so neither is given as a value.", "The highest energy at which K 3p holds most of the states is −13.29 eV, and the next band begins 0.65 eV above that.", "The remaining notes are on the crystal's structure and ground state.", "The magnetic order is undecided, since the states that were compared may fill their orbitals differently.", "An earlier run with moments ended about 30 meV per atom below the ground state that is given, in a state of the electrons that the final runs didn't find again. So the crystal's energy is probably too high by about that, and the differences between its magnetic orders are in doubt."]}, "run_times": {"this_property": ["Our DFT code, r²SCAN+rVV10 single point with density of states (20 atoms, 48 k-points, 384-point k-mesh for the density of states, spin-polarised): 3.0 min on 16 vCPUs (Intel Xeon)."]}}